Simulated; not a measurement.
{"formula": "RbInThCl6", "space_group": "P-31c", "property": "effective masses", "method": {"name": "r²SCAN+rVV10 without spin–orbit coupling or phonons, as the bare bands' conductivity masses, averaged over each edge's carriers at 300 K", "program": "The DFT code and BoltzTraP2 26.3.1", "known_error": "We have no test on the bands of thorium, whose masses depend strongly on the functional."}, "notes": ["A carrier's mass is the harmonic mean over directions.", "The distance to the next band is the least at one k-point, among the states within 0.1 eV of the edge.", "In reality an actinide's 5f bands are much changed by spin–orbit coupling and by correlation, which are left out, so the figures for any edge that is made of them are only a rough guide.", "The remaining notes are on the crystal's structure and ground state.", "The gap of a halide in r²SCAN+rVV10 is typically 25 to 35% too narrow, by our tests."], "structure": {"cell": {"a": 7.977, "c": 11.365}, "sites": [["Rb", "2c", "1/3", "2/3", 0.25], ["In", "2b", 0, 0, 0], ["Th", "2d", "2/3", "1/3", 0.25], ["Cl", "12i", 0.0555, 0.3833, 0.6185]], "relaxed_in": "r²SCAN+rVV10", "starting_structure": "a calculated one from the Alexandria database"}, "values": {"electron_mass_mₑ": 1.6, "electron_masses_by_direction_mₑ": {"in the ab plane": 2.9, "along c": 0.86}, "electron_density_of_states_mass_mₑ": 1.6, "effective_density_of_conduction_states_at_300_K_per_cm3": 5.3e+19, "conduction_bottom_at": "Γ", "distance_to_the_next_conduction_band_eV": 0.15, "hole_mass_mₑ": 1.3, "hole_masses_by_direction_mₑ": {"in the ab plane": 1.2, "along c": 1.3}, "hole_density_of_states_mass_mₑ": 1.2, "effective_density_of_valence_states_at_300_K_per_cm3": 3.2e+19, "valence_top_at": "Γ", "distance_to_the_next_valence_band_eV": 0.25}, "ground_state": {"method": "r²SCAN+rVV10", "program": "dft", "energy_above_hull_meV_per_atom": 86, "magnetic_order": "none"}, "run_times": {"this_property": ["r²SCAN+rVV10 single point with band energies, 6 runs (18 atoms, 18 k-points): from 14 s (bands at 16 k-points) to 51 s (bands at 320 k-points) on 16 vCPUs, summing to 2.8 min.", "BoltzTraP2, band interpolation and Boltzmann transport (18 atoms, 11 bands, 289 irreducible k-points): 6 s on 4 vCPUs (AMD EPYC).", "Together these used 46 vCPU-minutes."]}}